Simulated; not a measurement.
{"formula": "SrPtBi", "space_group": "I4_1md", "property": "optical response and colour of a metal", "method": {"name": "r²SCAN+rVV10", "program": "dft", "known_error": "In our tests on 21 metals, its reflectance near 633 nm missed the measured one by 4 percentage points in the median, but by 19 to 28 in copper, TiN and AuAl₂, and in an earlier test by 38 in VN."}, "notes": ["The spectrum is that of independent particles, without local fields or spin–orbit coupling. The free electrons' damping isn't calculated, but taken as 0.1 eV. The transitions between bands are smeared by 0.1 eV, and their lifetimes, which would smooth peaks and dips, are left out.", "A reflectance is a flat surface's at normal incidence, and the colour is that of its mirror reflection in daylight. They and ε are means over polarisations. The film is free-standing and has that mean ε, and the sunlight is AM1.5G. The sphere is far smaller than the wavelength, and a value for a range is a mean over photon energy. The dip is the lowest clear local minimum from 390 to 750 nm, and its place is only rough.", "The lowest plasmon is taken as the first energy at which ε₁ rises through zero with an ε₂ under 2, or under 5 if that zero is sharp. The strongest peak of energy loss can lie far higher. Over 8 eV ε₁ often grazes zero, so the plasmon can be many eV wide, and another zero could have counted. Its energy hasn't been tested against measurement."], "caution": "The crystal's structure or ground state is in some doubt; see the notes after the results.", "structure": {"cell": {"a": 4.525, "c": 16.476}, "sites": [["Sr", "4a", 0, 0, 0], ["Pt", "4a", 0, 0, 0.4234], ["Bi", "4a", 0, 0, 0.5858]], "relaxed_in": "r²SCAN+rVV10", "starting_structure": "a calculated one from the Alexandria database"}, "values": {"unscreened_plasma_energy_of_free_electrons_eV": 3.37, "least_unscreened_plasma_energy_over_polarisations_eV": 3.08, "polarisation_of_plasmon_and_onset": "across c", "lowest_plasmon_eV": 11.49, "interband_onset_eV": null, "reflectance_percent": {"450 nm": 39, "550 nm": 41, "633 nm": 43, "650 nm": 43}, "permittivity_at_633_nm": {"ε1": -3.0, "ε2": 13}, "dip_in_reflectance": {"wavelength_nm": 490, "reflectance_percent": 37}, "interband_ε2": {"0.5 eV": 26, "0.75 eV": 29, "1 eV": 13, "1.25 eV": 11, "1.5 eV": 18, "2 eV": 12, "3 eV": 10, "5 eV": 5.5}, "plasmonic_quality_−ε1/ε2_at_633_nm": 0.24, "colour_CIELAB": {"L*": 70, "a*": 4, "b*": 3, "C*": 5}, "sunlight_absorbed_by_an_opaque_piece_percent": 53, "daylight_through_a_10_nm_film_percent": 47, "width_of_hyperbolic_range_eV": 0.0, "absorption_of_a_small_sphere_in_water_um2_per_um3": {"400 to 700 nm": 19, "700 to 1350 nm": 9.4}, "mean_interband_ε2_from_800_to_2500_nm": 19}, "ground_state": {"method": "r²SCAN+rVV10", "program": "dft", "energy_above_hull_meV_per_atom": 46, "magnetic_order": "none"}, "notes_on_the_results": {"notes": ["The free electrons' plasma energy is 3.37 eV (3.5 across c and 3.1 along c). The plasmon is given for light polarised across c, where the crystal conducts best. That polarisation's ε₁ first rises through zero at 1.14 eV, but with an ε₂ of 5.3 that is too damped to count as a plasmon. The lowest zero that is sharp, or has little loss, is the plasmon at 11.49 eV.", "Up to 8 eV, the mean ε₂ of the transitions between bands has local peaks of 33 at 0.6 eV, 18 at 1.6 eV and 10 at 3.0 eV. For light polarised across c, the ε₂ of the transitions between bands is already over 1 at 0.3 eV, the lowest energy that is looked at, so no onset is given. A clear window, in which it stays under 1 just above the plasmon, is looked for only where the plasmon lies under 5 eV.", "At 633 nm, by axis, ε is 3.1 + 6.9i across c and −15 + 24i along c. Depending on the polarisation, it reflects 30% across c and 70% along c, a contrast of 40 points.", "Between 0.5 and 5 eV, a small sphere of it in water absorbs with its most prominent peak at 1.08 eV, where its cross-section for each volume is 15 μm² per μm³ and ε is −2.3 + 5.6i for the polarisation that absorbs most. By 5 eV that cross-section has risen further, to 58. The sphere's plasmon needs ε₁ near −3.5 and a small ε₂.", "From 1.64 eV to 3.30 eV, ε₁ is negative for one polarisation and positive for another, and that is the widest of several such stretches. But to count as hyperbolic it has to be larger in size than ε₂ in both, and no such range is 0.05 eV wide. Within that stretch it comes nearest at 2.37 eV, where ε is 5.1 + 5.7i across c and −6.9 + 7.8i along c.", "The remaining notes are on the crystal's structure and ground state.", "The crystal lies 46 meV per atom above another structure of this formula, one from Alexandria in space group Pnma."]}, "run_times": {"this_property": ["r²SCAN+rVV10 single point with independent-particle optics (6 atoms, 400 k-points, 200-point k-mesh for the optics, 111 bands, k·p interpolation between the k-points): 88 s on 4 vCPUs (Intel Xeon)."]}}